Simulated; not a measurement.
{"formula": "MgRhIn3", "space_group": "Cmcm", "property": "electric field gradients and quadrupole couplings", "method": {"name": "r²SCAN", "program": "dft", "known_error": "In our tests on 74 crystals, 83 quadrupole couplings of various elements lay typically 10% from the measured ones, and within 25% four times in five, though small ones can be far off."}, "notes": ["The gradients are for atoms at rest. Vzz is the tensor's principal value of largest size. A coupling is the size of eQVzz/h, for the isotope's tabulated quadrupole moment Q (Stone, IAEA, INDC(NDS)-0833, 2021). A site's number counts its element's sites in the structure's order.", "Spin–orbit coupling is left out, which can move the gradients at and beside In. In our tests it moved some heavy elements' by next to nothing, and Bi's in Bi₂Se₃ by over half."], "caution": "Some of these results are doubtful; see the notes after them.", "structure": {"cell": {"a": 4.228, "b": 9.067, "c": 11.01}, "sites": [["Mg", "4a", 0, 0, 0], ["Rh", "4c", 0, 0.0685, 0.25], ["In", "4c", 0, 0.3769, 0.25], ["In", "8f", 0, 0.3111, 0.609]], "relaxed_in": "r²SCAN", "starting_structure": "a calculated one from the Alexandria database"}, "values": {"sites": {"Mg": {"Vzz_1e21_V_per_m2": -2.0, "asymmetry": 0.16, "isotope": "25Mg", "quadrupole_coupling_size_MHz": 9.65, "highest_NQR_line_MHz": 2.88}, "Rh": {"Vzz_1e21_V_per_m2": -1.51, "asymmetry": 0.66}, "In1": {"Vzz_1e21_V_per_m2": 21.8, "asymmetry": 0.17, "Vzz_axis": "along c", "isotope": "115In", "quadrupole_coupling_size_MHz": 407, "highest_NQR_line_MHz": 67.7}, "In2": {"Vzz_1e21_V_per_m2": 10.3, "asymmetry": 0.56, "Vzz_axis": "at 89° to its shortest bond (to Rh)", "isotope": "115In", "quadrupole_coupling_size_MHz": 193, "highest_NQR_line_MHz": 31.3}}}, "ground_state": {"method": "r²SCAN", "program": "dft", "energy_above_hull_meV_per_atom": 126, "magnetic_order": "none"}, "notes_on_the_results": {"notes": ["By Löwdin's projections, In1's p orbital along the axis of Vzz holds 0.54 electrons, and the two across it 0.74 each on average; In2's p orbital along the axis of Vzz holds 0.69 electrons, and the two across it 0.76 each on average. These counts move charge from anions to cations, so they compare only between sites with like neighbours, and to about 0.03 electron. In our tests an imbalance of under 0.2 electron followed the gradient poorly.", "At Mg and Rh, a coarser mesh of k-points may change the gradient by up to a quarter, or by 0.04 × 10²¹ V/m² where it is small."]}, "run_times": {"this_property": ["r²SCAN single point with electric field gradients, 2 runs (10 atoms): 22 s (960 k-points) and 45 s (1,920 k-points) on 16 vCPUs (Intel Xeon).", "r²SCAN single point (10 atoms, 432 k-points): 61 s on 4 vCPUs (Intel Xeon).", "Together these used 22 vCPU-minutes."]}}